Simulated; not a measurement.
{"formula": "NiSO4·H2O", "space_group": "C2/c", "property": "the elastic constants, and the bulk, shear and Young's moduli, in a hybrid", "method": {"name": "small strains in a hybrid, starting from the crystal as relaxed in HSEsol", "program": "dft", "run_in": "HSEsol", "as_run": ["The DFT code strained the relaxed crystal in HSEsol. Its stresses aren't corrected for its coarse k-mesh, since we make no such correction for a magnetic insulator."], "by_quantity": ["bulk modulus: HSEsol, Hill's mean"], "in_general": "The crystal is strained slightly along each independent direction, in the hybrid that relaxed it and its own magnetic order. Each cell's atoms are relaxed on a coarse k-mesh, and r²SCAN's change of stress on a fine one corrects for that, except in a magnetic or correlated insulator, or where a strain nearly closes r²SCAN's gap. The moduli are Hill's means at 0 K. The DFT code relaxes the crystal and each strained cell's atoms, and gives the stresses. Our own scripts combine them and fit the constants."}, "notes": ["The DFT code strained the relaxed crystal in HSEsol. Its stresses aren't corrected for its coarse k-mesh, since we make no such correction for a magnetic insulator."], "values": {"bulk_modulus_in_GPa": 71, "shear_modulus_in_GPa": 38, "Young's_modulus_in_GPa": 97}, "structure": {"cell": {"a": 6.652, "b": 7.683, "c": 7.348, "beta": 116.63}, "sites": [["Ni", "4c", 0.25, 0.25, 0], ["H", "8f", 0.0897, 0.0481, 0.7039], ["S", "4e", 0, 0.4133, 0.25], ["O", "4e", 0, 0.8766, 0.25], ["O", "8f", 0.0171, 0.3054, 0.0945], ["O", "8f", 0.2025, 0.4748, 0.8425]], "relaxed_in": "HSEsol", "starting_structure": "a measured one from the Crystallography Open Database"}, "notes_on_the_results": {"notes": ["Elastic constants in GPa (atoms relaxed under strains of about 1%, x along a and y in the plane of a and b): C₁₁ = 181, C₁₂ = 75.1, C₁₃ = 41.9, C₂₂ = 104, C₂₃ = 36.1, C₃₃ = 102, C₄₄ = 38.4, C₅₅ = 48.8, C₆₆ = 33.8, C₁₅ = −31.5, C₂₅ = −11.3, C₃₅ = −9.7, C₄₆ = 3.6.", "A polycrystal, by Hill's mean: bulk modulus 71.1 GPa, shear modulus 37.9 GPa, Young's modulus 96.6 GPa, Poisson's ratio 0.27."]}, "run_times": {"this_calculation": ["HSEsol relaxation in a fixed cell for the elastic constants, 9 runs (36 atoms, 12 k-points, spin-polarised): from 6.5 min (3 steps) to 24 min (12 steps) on 16 vCPUs, summing to 2.2 h."]}}